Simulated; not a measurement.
{"material": "amorphous SiO₂/largely crystalline HfO₂ with an oxide layer of 75% Pa and 25% V", "family": "dipole layers between amorphous silica and largely crystalline hafnia", "design": {"dopant": "V", "codopant": "Pa", "share": 75}, "added_cations_1e14_per_cm2": {"Pa": 5.44, "V": 1.81}, "method": "Learned potentials made this structure. NEP89 quenched the two films, and PET-MAD relaxed them, and then, with every mass set to 25 u, melted the middle of the stack at 5000 K, held it at 3200 K for 4.5 ps, cooled it to 1400 K in 9 ps and then to 100 K, and relaxed it. r²SCAN at 500 eV (PAW, Γ point, dipole correction) then relaxed it for up to 12 steps, towards 0.12 eV/Å. Atoms tagged 0 stayed where the potentials put them, and those tagged 2 moved as one body. The undoped stacks' and crystalline oxides' values were calculated beforehand in the DFT code, with the same PAW files. A threshold shift is the vacuum step of a blank, which is the same stack with a layer of HfO₂, less this stack's.", "check_against_measurements": "This method missed its check: for six elements, differences between mean shifts were 0.32 V off, where 0.25 was allowed and predicting no change gives 0.44. That supports a large change's direction, and not its size. The other quantities are unchecked. No measured shift was compared for Pa. No measured shift was compared for V.", "limits": "There is no silicon channel, gate metal or fixed charge, and the layer was put at the interface by hand. The potentials have no explicit long-range electrostatics. PET-MAD's energies favour large dipoles more than r²SCAN's do, so it probably exaggerates differences between layers. The slab's free faces can set its gap. The melt's height is fixed by an assumed volume for each oxide, which the added thickness mostly repeats.", "note": "This is one small glass. Its step scatters from glass to glass by 0.6 to 1.2 V, depending on the layer, so only the mean of many is a prediction. A state's shares are as the DFT code divides it among the atoms, and another division would give other shares.", "zero_of_the_shifts": "The blank only adds HfO₂ to HfO₂, which should shift nothing, yet its vacuum step lies 0.26 ± 0.05 V from that of the stack with no layer, for an unknown cause. So the zero of these shifts is unsure by about that much, and those from the blank were mostly more negative than the measured ones.", "threshold_shift_of_all_cells_V": {"mean": -0.267, "standard_error": 0.06, "cells": 127, "mean_from_the_stack_with_no_layer": -0.001}, "r2SCAN": {"vacuum_step_hafnia_less_silica_eV": -1.896, "slab_gap_eV": 2.686, "highest_filled_state_shares": {"Si": 0.01, "O": 0.9, "Hf": 0.01, "Pa": 0.07, "V": 0.0}, "lowest_empty_state_shares": {"Si": 0.01, "O": 0.23, "Hf": 0.02, "Pa": 0.01, "V": 0.73}, "threshold_shift_V": 0.055, "largest_force_left_eV_per_angstrom": 0.113, "dopants": {"Pa": {"effective_coordination_number": 5.28, "oxygen_bond_angstrom": 2.173, "share_of_its_oxygens_on_Si": 0.3, "share_of_its_oxygens_on_Hf": 0.48}, "V": {"effective_coordination_number": 4.03, "oxygen_bond_angstrom": 1.735, "share_of_its_oxygens_on_Si": 0.25, "share_of_its_oxygens_on_Hf": 0.38}}, "Si_O_Si_bridges": 42, "oxygens_on_one_Si": 12, "O_O_bonds": 0}, "structure_from_the_learned_potentials": {"cell_angstrom": [10.5, 10.5, 30.0], "elements": "Si O O O O Si Si O O O Si O Si O O Si Si O Si Si O O O O O O O Si O O Si O O O O O O O Si O Si Si O O Si O Si O O O O Si O O O O Si O O O Si O O Si O O Si O O Si Si Si O O O O Hf O O Hf Hf O O O O O Hf O O O O O Hf O O O Hf O O O O O O Hf O O Hf Hf Hf O O O O O Hf O O Hf Hf Hf O O Hf O O Hf O O O O Hf Hf O O Hf O Hf O Hf Hf O Hf Hf O Pa O Pa Pa Pa O O O O O O Pa O V O O O O O V Pa O O O O O O O", "tags": "1111101001001000110101010100110100111100100110101001001000011110010110111121112112111211121211222122111121221212211111122222212121221122221222221111111111111111111111111111", "positions_angstrom": [[10.479, 2.636, 12.143], [4.684, 7.614, 12.228], [0.903, 9.001, 12.214], [7.342, 3.29, 15.81], [5.337, 8.839, 14.597], [1.683, 9.349, 6.092], [9.164, 6.926, 9.785], [3.358, 4.165, 8.688], [4.925, 0.256, 5.85], [8.328, 8.169, 10.396], [9.61, 0.079, 6.277], [5.833, 0.377, 8.317], [3.062, 1.666, 11.549], [0.012, 7.313, 8.969], [5.95, 8.423, 5.521], [5.747, 9.278, 8.587], [8.036, 1.792, 10.15], [1.541, 2.191, 11.891], [7.364, 8.308, 6.365], [5.956, 2.607, 12.197], [2.105, 6.207, 7.936], [0.091, 4.228, 12.349], [8.967, 1.576, 6.099], [9.822, 2.234, 13.607], [4.511, 8.769, 7.641], [5.386, 8.676, 10.025], [7.072, 8.589, 7.948], [4.584, 9.181, 6.047], [7.714, 0.192, 10.26], [2.984, 0.079, 11.86], [1.116, 0.447, 8.398], [2.055, 8.358, 14.522], [8.209, 4.13, 6.789], [3.106, 8.949, 5.369], [3.909, 6.122, 14.395], [1.563, 6.364, 12.749], [9.415, 2.189, 10.984], [3.295, 4.202, 17.02], [8.014, 2.541, 7.021], [8.266, 6.064, 8.689], [5.581, 9.334, 16.152], [0.682, 6.831, 7.564], [0.907, 7.991, 6.486], [9.082, 10.058, 12.287], [4.22, 7.718, 10.676], [1.533, 2.036, 8.382], [7.97, 9.459, 11.278], [8.243, 2.182, 8.593], [1.558, 5.191, 10.371], [2.145, 10.183, 7.404], [6.48, 2.259, 6.613], [1.92, 9.593, 11.124], [10.131, 0.107, 7.834], [10.202, 5.732, 6.908], [6.758, 1.59, 13.176], [7.892, 6.78, 6.196], [8.597, 5.654, 7.139], [3.987, 2.076, 7.422], [8.492, 9.428, 5.957], [9.763, 6.211, 11.11], [0.646, 5.578, 11.671], [3.955, 6.303, 9.925], [6.713, 2.543, 10.75], [5.31, 1.259, 7.054], [0.48, 10.253, 5.398], [3.456, 1.877, 10.006], [3.064, 2.584, 8.621], [1.166, 10.376, 9.919], [2.767, 8.405, 10.484], [2.675, 5.5, 9.256], [0.648, 8.815, 13.804], [5.865, 8.137, 13.235], [10.412, 3.316, 17.224], [2.329, 10.427, 16.248], [1.85, 9.183, 22.817], [8.915, 7.908, 18.824], [7.26, 9.261, 19.005], [6.022, 0.411, 16.005], [8.849, 9.183, 22.815], [5.248, 6.682, 20.602], [1.958, 6.838, 20.472], [3.6, 8.857, 24.63], [3.626, 0.161, 20.919], [0.067, 5.305, 20.92], [8.024, 9.136, 14.904], [1.846, 1.21, 22.615], [0.234, 4.191, 19.107], [10.367, 2.62, 20.368], [1.93, 2.95, 18.916], [5.349, 3.932, 22.816], [6.134, 4.115, 12.77], [8.85, 3.935, 22.819], [2.331, 8.483, 16.867], [0.122, 10.225, 14.449], [3.599, 1.164, 24.57], [0.098, 6.416, 24.58], [3.601, 10.296, 23.099], [6.817, 5.999, 16.282], [7.1, 6.415, 24.575], [1.851, 3.935, 22.814], [1.796, 8.159, 18.802], [7.144, 10.484, 20.964], [2.114, 6.628, 16.208], [5.39, 1.234, 20.476], [0.102, 3.605, 24.629], [1.804, 2.301, 15.494], [5.349, 7.711, 24.206], [0.098, 10.298, 23.1], [6.823, 1.839, 17.18], [7.098, 3.605, 24.631], [6.03, 0.416, 18.718], [0.099, 8.859, 24.629], [8.847, 1.211, 22.619], [1.876, 5.434, 19.007], [3.647, 4.195, 19.044], [0.11, 7.81, 20.726], [0.056, 0.042, 20.941], [8.706, 1.402, 20.406], [7.023, 4.085, 19.358], [8.849, 7.711, 24.206], [8.851, 6.462, 22.621], [3.601, 6.415, 24.578], [5.349, 2.46, 24.205], [5.347, 1.21, 22.619], [0.099, 1.165, 24.572], [0.041, 9.16, 19.188], [7.098, 8.856, 24.63], [3.559, 5.27, 20.948], [5.347, 6.458, 22.622], [9.722, 5.805, 16.513], [8.85, 2.46, 24.205], [1.848, 7.712, 24.209], [4.271, 8.834, 16.959], [6.901, 7.814, 20.341], [0.1, 5.05, 23.106], [5.35, 9.182, 22.813], [3.6, 5.049, 23.104], [7.1, 1.164, 24.576], [8.879, 6.601, 20.46], [7.1, 5.047, 23.104], [1.848, 6.462, 22.624], [1.85, 2.46, 24.201], [7.101, 10.298, 23.102], [3.599, 3.606, 24.629], [0.545, 0.708, 16.462], [3.703, 7.822, 20.547], [6.189, 4.92, 14.674], [9.68, 3.93, 15.429], [8.563, 7.278, 15.688], [5.591, 3.048, 18.212], [4.355, 2.286, 12.269], [10.101, 7.646, 14.234], [1.208, 0.372, 18.662], [6.8, 8.678, 17.109], [6.958, 2.612, 20.766], [8.349, 0.496, 14.05], [8.907, 1.206, 16.104], [2.842, 3.649, 15.504], [4.318, 3.429, 14.751], [1.598, 4.724, 14.743], [3.956, 2.645, 20.326], [8.803, 5.09, 19.047], [5.367, 5.408, 19.047], [2.321, 6.449, 14.484], [1.874, 1.41, 20.371], [0.154, 9.098, 17.006], [8.165, 2.476, 18.605], [8.545, 5.115, 14.306], [6.748, 9.189, 12.339], [7.134, 5.344, 21.015], [6.776, 6.897, 13.735], [8.877, 10.484, 18.927]]}, "structure_after_r2SCAN": {"cell_angstrom": [10.5, 10.5, 30.0], "elements": "Si O O O O Si Si O O O Si O Si O O Si Si O Si Si O O O O O O O Si O O Si O O O O O O O Si O Si Si O O Si O Si O O O O Si O O O O Si O O O Si O O Si O O Si O O Si Si Si O O O O Hf O O Hf Hf O O O O O Hf O O O O O Hf O O O Hf O O O O O O Hf O O Hf Hf Hf O O O O O Hf O O Hf Hf Hf O O Hf O O Hf O O O O Hf Hf O O Hf O Hf O Hf Hf O Hf Hf O Pa O Pa Pa Pa O O O O O O Pa O V O O O O O V Pa O O O O O O O", "tags": "1111101001001000110101010100110100111100100110101001001000011110010110111121112112111211121211222122111121221212211111122222212121221122221222221111111111111111111111111111", "positions_angstrom": [[10.49, 2.54, 12.118], [4.528, 7.736, 12.188], [0.948, 8.9, 12.178], [7.698, 3.16, 15.579], [5.41, 8.674, 14.548], [1.683, 9.349, 6.092], [9.18, 6.881, 9.786], [3.358, 4.165, 8.688], [4.925, 0.256, 5.85], [8.342, 8.102, 10.402], [9.61, 0.079, 6.277], [5.833, 0.377, 8.317], [3.081, 1.616, 11.531], [0.012, 7.313, 8.969], [5.95, 8.423, 5.521], [5.747, 9.278, 8.587], [8.048, 1.73, 10.124], [1.563, 2.154, 11.872], [7.364, 8.308, 6.365], [6.0, 2.468, 12.186], [2.105, 6.207, 7.936], [0.084, 4.142, 12.38], [8.967, 1.576, 6.099], [9.839, 2.093, 13.568], [4.511, 8.769, 7.641], [5.392, 8.67, 10.02], [7.072, 8.589, 7.948], [4.584, 9.181, 6.047], [7.758, 0.124, 10.218], [2.98, 0.033, 11.834], [1.116, 0.447, 8.398], [2.218, 8.268, 14.452], [8.209, 4.13, 6.789], [3.106, 8.949, 5.369], [4.016, 5.931, 14.177], [1.59, 6.267, 12.706], [9.429, 2.136, 10.944], [3.243, 3.924, 16.919], [8.014, 2.541, 7.021], [8.266, 6.064, 8.689], [5.7, 9.217, 16.057], [0.682, 6.831, 7.564], [0.907, 7.991, 6.486], [9.103, 9.982, 12.274], [4.17, 7.751, 10.614], [1.533, 2.036, 8.382], [7.991, 9.402, 11.256], [8.243, 2.182, 8.593], [1.546, 5.118, 10.344], [2.145, 10.183, 7.404], [6.48, 2.259, 6.613], [1.905, 9.572, 11.08], [10.131, 0.107, 7.834], [10.202, 5.732, 6.908], [6.801, 1.374, 13.075], [7.892, 6.78, 6.196], [8.597, 5.654, 7.139], [3.987, 2.076, 7.422], [8.492, 9.428, 5.957], [9.761, 6.122, 11.092], [0.646, 5.49, 11.65], [3.939, 6.3, 9.936], [6.704, 2.439, 10.713], [5.31, 1.259, 7.054], [0.48, 10.253, 5.398], [3.47, 1.854, 9.99], [3.064, 2.584, 8.621], [1.119, 10.399, 9.928], [2.741, 8.436, 10.32], [2.675, 5.5, 9.256], [0.772, 8.707, 13.779], [5.833, 8.033, 13.121], [10.493, 3.061, 16.976], [2.413, 10.318, 16.202], [1.836, 8.93, 22.679], [8.93, 7.692, 18.61], [7.29, 9.082, 18.906], [6.251, 0.261, 15.809], [8.835, 8.93, 22.678], [5.252, 6.447, 20.475], [1.93, 6.594, 20.344], [3.587, 8.604, 24.492], [3.613, -0.052, 20.784], [0.028, 5.063, 20.77], [8.158, 8.865, 14.812], [1.832, 0.957, 22.478], [0.16, 3.931, 18.916], [10.377, 2.399, 20.275], [1.88, 2.739, 18.834], [5.336, 3.678, 22.678], [6.328, 3.935, 12.785], [8.836, 3.682, 22.681], [2.457, 8.354, 16.778], [0.219, 10.123, 14.405], [3.585, 0.911, 24.432], [0.084, 6.163, 24.442], [3.587, 10.043, 22.961], [6.995, 6.019, 16.161], [7.086, 6.162, 24.437], [1.837, 3.682, 22.676], [1.851, 7.962, 18.693], [7.136, 10.225, 20.83], [2.426, 6.496, 16.124], [5.406, 0.969, 20.337], [0.088, 3.352, 24.491], [1.913, 2.133, 15.204], [5.335, 7.458, 24.068], [0.085, 10.045, 22.962], [7.105, 1.694, 16.995], [7.084, 3.352, 24.493], [6.151, 0.303, 18.558], [0.085, 8.606, 24.491], [8.833, 0.958, 22.481], [1.801, 5.212, 18.864], [3.574, 4.024, 18.906], [0.082, 7.581, 20.566], [0.108, -0.182, 20.808], [8.726, 1.191, 20.294], [7.027, 3.863, 19.209], [8.835, 7.458, 24.068], [8.837, 6.209, 22.484], [3.587, 6.162, 24.44], [5.335, 2.206, 24.067], [5.333, 0.957, 22.481], [0.085, 0.912, 24.434], [0.071, 8.933, 19.028], [7.084, 8.603, 24.492], [3.513, 5.017, 20.816], [5.333, 6.205, 22.484], [10.005, 5.64, 16.524], [8.836, 2.207, 24.067], [1.835, 7.459, 24.072], [4.39, 8.8, 16.917], [6.914, 7.566, 20.177], [0.086, 4.797, 22.969], [5.337, 8.928, 22.676], [3.586, 4.796, 22.966], [7.086, 0.911, 24.438], [8.862, 6.373, 20.322], [7.086, 4.794, 22.966], [1.834, 6.209, 22.487], [1.836, 2.207, 24.064], [7.087, 10.045, 22.964], [3.585, 3.353, 24.492], [0.658, 0.624, 16.343], [3.688, 7.564, 20.461], [6.378, 4.889, 14.608], [9.891, 3.927, 15.18], [8.889, 7.264, 15.928], [5.856, 2.981, 17.797], [4.389, 2.224, 12.264], [10.299, 7.521, 14.309], [1.209, 0.169, 18.528], [6.904, 8.562, 17.009], [6.941, 2.354, 20.594], [8.32, 0.285, 14.045], [8.988, 0.891, 16.064], [2.948, 3.48, 15.332], [4.495, 3.334, 14.727], [1.704, 4.62, 14.653], [4.041, 2.382, 19.988], [8.764, 4.914, 18.894], [5.318, 5.163, 18.933], [2.46, 6.343, 14.376], [1.874, 1.186, 20.239], [0.214, 8.87, 16.868], [8.328, 2.324, 18.536], [8.696, 5.283, 14.353], [6.78, 9.117, 12.327], [7.113, 5.11, 20.882], [6.601, 6.658, 13.418], [8.913, 10.266, 18.84]]}, "run_times": ["melt and quench of 2 cells with the learned potential PET-MAD, 64 runs (172 atoms): 1,989 to 6,439 s each on 4 vCPUs (AMD EPYC, Intel Xeon).", "r²SCAN relaxation, 128 runs (172 atoms): 423 to 2,079 s each on 16 vCPUs (AMD EPYC, Intel Xeon).", "HSE06 single point, 4 runs (172 atoms): 623 to 1,666 s each on 16 vCPUs (AMD EPYC, Intel Xeon)."]}